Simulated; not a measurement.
{"formula": "Hf3CrPt12", "space_group": "P4/mmm", "property": "plasma frequency and Fermi velocity", "method": {"name": "r²SCAN", "program": "The DFT code and BoltzTraP2 26.3.1", "known_error": "In our tests on 28 metals, its plasma frequencies missed the measured ones by 13% in the median and were mostly too high, most of all in the magnets Fe and FeSn, at 1.7 and 2.6 times the measured."}, "notes": ["BoltzTraP2 interpolated the bands from 9537 irreducible k-points. The sums over the Fermi surface are at 300 K, without spin–orbit coupling. The plasma frequency is Drude's, unscreened. All electrons are taken to have one mean free path λ, which isn't calculated. Correlations that make electrons heavier are left out.", "These are the figures of the magnetic order that is given, and can change much with that order.", "The remaining notes are on the crystal's structure and ground state.", "r²SCAN puts the magnetic metals Cr, Fe and Co too low in energy beside many of their compounds, so one that has been made can seem unstable, most of all where that element is among its competing phases.", "r²SCAN can give a metal moments that are too large, or that the real one lacks, and can choose the wrong order."], "caution": "The crystal's structure or ground state is in some doubt; see the notes after the results.", "values": {"plasma_frequency_eV": 3.1, "rms_fermi_velocity_1e5_m_per_s": 3.32, "resistivity_times_mean_free_path_1e-16_ohm_m2": 20.7, "lowest_plasma_frequency_eV": 2.47, "highest_plasma_frequency_eV": 3.37, "resistivity_times_mean_free_path_along_best_axis_1e-16_ohm_m2": 17.2, "resistivity_times_mean_free_path_along_worst_axis_1e-16_ohm_m2": 35.4, "spin_polarisation_of_current_percent": 1}, "structure": {"cell": {"a": 3.986, "c": 15.913}, "sites": [["Hf", "1a", 0, 0, 0], ["Hf", "2g", 0, 0, 0.2555], ["Cr", "1b", 0, 0, 0.5], ["Pt", "1c", 0.5, 0.5, 0], ["Pt", "1d", 0.5, 0.5, 0.5], ["Pt", "2h", 0.5, 0.5, 0.2512], ["Pt", "4i", 0, 0.5, 0.1259], ["Pt", "4i", 0, 0.5, 0.377]], "relaxed_in": "r²SCAN", "starting_structure": "a calculated one from the Alexandria database"}, "ground_state": {"method": "r²SCAN", "program": "dft", "energy_above_hull_meV_per_atom": 1, "magnetic_order": "ferromagnetic", "kind_of_order_is_decided_in_this_method": false}, "notes_on_the_results": {"notes": ["The plasma frequency is 3.37 eV in the ab plane and 2.47 along c, with a root mean square of 3.10.", "The resistivity times λ is 17.2 × 10⁻¹⁶ Ω m² in the ab plane and 35.4 along c, with a harmonic mean of 20.7.", "The mean plasma frequency is 2.20 eV for the majority spin and 2.19 eV for the minority spin, which add in squares. In these sums the two spins have 0.37 and 0.16 states per eV and atom, with root-mean-square velocities of 2.82 and 4.26 × 10⁵ m/s. With one relaxation time, the current's spin polarisation is 1%, in favour of the majority spin.", "The remaining notes are on the crystal's structure and ground state.", "The magnetic order is undecided, since the lowest states are too close to rank with confidence."]}, "run_times": {"this_property": ["r²SCAN single point with band energies, 55 runs (16 atoms, 1,152 k-points, spin-polarised): from 46 s (bands at 40 k-points) to 7.0 min (bands at 325 k-points) on 16 vCPUs, summing to 1.9 h.", "BoltzTraP2, band interpolation and Boltzmann transport, 5 runs (16 atoms): from 9 s (22 bands, 40 irreducible k-points) to 27 s (24 bands, 1,309 irreducible k-points) on 4 vCPUs (AMD EPYC), summing to 84 s.", "BoltzTraP2, band interpolation and Boltzmann transport, 2 runs (16 atoms, 24 bands): 80 s (3,570 irreducible k-points) and 8.2 min (9,537 irreducible k-points) on 32 vCPUs.", "Together these used 36 vCPU-hours."]}}